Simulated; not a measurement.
{"material": "AuGa₂ on AlGaAs₂(001)", "family": "semiconductors under one contact", "design": {"semiconductor": "AlGaAs2", "face": "(001)", "contact": "AuGa2"}, "name": "AuGa₂ on AlGaAs₂(001)", "semiconductor": "AlGaAs2", "semiconductor_face": "(001)", "contact": "AuGa2", "contact_structure": "fluorite type", "contact_space_group": "Fm-3m", "spin": "none, so any magnetic order is left out", "terminating_element": null, "segregated_element": null, "method": "Periodic cells of alternating semiconductor and contact, each with two interfaces and its own orientation of the contact, which takes the strain. The learned potential PET-MAD chose each cell's endings and arrangement. Our DFT code then relaxed all but the semiconductor's middle in r²SCAN (PAW, 480 eV). A barrier joins r²SCAN's Fermi level to the bulk's HSE06 band edges through the electrostatic potential in that middle, with spin–orbit coupling in the valence edge. It and the interface energy are means of the cell's two interfaces. The interface energy is against the bulk semiconductor and the strained contact, whose strain energy is the learned potential's, at the chemical potentials given, which are in the middle of any range that is left free, and against the pure element for any added atoms. That with no reservoir has each cell at the potentials that favour it least, of those that the two crystals allow with the difference between the two mixed elements held as given. A relaxation has settled once its forces are under 0.12 eV/Å and the next step promises under 0.03 eV, or once they are under 0.35 eV/Å and two steps have gained under 0.03 eV.", "check_against_measurements": {"summary": "The calculated electron barriers were compared with 84 published values, for cleanly laid metals and a few silicides on 16 semiconductors, and their difference between two semiconductors under one contact was 0.42 eV off (root mean square), or 0.38 eV without two partly finished cases. Diamond, SiC, GaN and ZnO were then set aside, as their barriers had been 0.6 to 1.2 eV off in separate checks of changing the contact, and on the other eleven it was 0.30 eV off, against 0.58 eV for predicting none, with barriers that were 0.16 eV too low on average, and nearly 0.4 eV on ZnS, ZnTe and CdTe. The difference between two contacts on one III–V crystal was worse than predicting none, and so was that between two nitrides or other such compounds on Si or Ge. On Ge, counting a later comparison, six of the seven contacts that were calculated under 0.35 eV measure 0.49 to 0.60. The ordered alloys, InAs, GaSb, AlSb, AlP, BP, BAs, BeTe, CdSe, the polar faces of CdS, compound contacts on any of these but Si and Ge, hole barriers, interface energies and the effect of changing the face are unchecked.", "properties": {"electron barrier": {"bar": "missed, with an error in a change of 0.42 eV, against a bar of 0.40 and 1.50 for predicting no change, once two partly finished cases are counted", "least_change_taken_as_resolved": "0.45 eV"}}, "failed": {"a barrier's change between two contacts on one III–V crystal": "an error in a change of 0.22 eV, against a bar of 0.40 and 0.17 for predicting no change", "a barrier's change between two nitrides or other such compounds on Si or Ge": "an error in a change of 0.36 eV, against a bar of 0.40 and 0.26 for predicting no change"}}, "notes": ["arsenic's chemical potential is against its layers as r²SCAN relaxed them, which lie much further apart than in grey arsenic", "every interface is clean and at 0 K; the search lets the outer 3 to 4 Å of each crystal mix, which for a reactive metal can take up most or all of the contact, as that may be only 11 Å thick", "the search is short and can miss the lowest arrangement, and the barriers have no image lowering or band bending", "the k-mesh is shifted to leave out the zone's centre, so states at a band's very edge aren't sampled; a negative barrier means that the Fermi level lies in the band, and its size is rough", "VASP supplied the band edges' small steps from the k-mesh to the true extrema, and the spin–orbit shift", "the two mixed elements' chemical potentials differ as the energies of formation of AlAs and GaAs do, or as nearly as the contact allows", "AlGaAs₂ is an ordered crystal, which stands for the alloy with equal parts", "a parent compound's calculated gap is 0.2 to 0.4 eV too narrow, so this crystal's is probably narrower than the real alloy's"], "caution": "Some of these results are doubtful; see the notes after them.", "electron_barrier_eV": 1.11, "hole_barrier_eV": 0.63, "hse06_band_gap_eV": 1.74, "interface_energy_J_per_m2": 0.67, "interface_energy_with_no_reservoir_J_per_m2": 0.72, "values_are": "means over the cells", "cells_without_a_result": 0, "barrier_standard_error_eV": 0.07, "barrier_standard_error_is": "from the 0.14 eV by which such a contact's cells usually scatter", "chemical_potentials_against_the_elements_eV": {"Al": -0.52, "Ga": -0.17, "As": -0.73, "Au": -0.34}, "cells": [{"contact_face": "(100)", "contact_strains_percent": [-6.9, -6.9], "area_angstrom2": 64.5, "formula": "Al16As36Au16Ga48", "electron_barrier_eV": 1.25, "hole_barrier_eV": 0.49, "interface_energy_J_per_m2": 0.51, "k_mesh": [4, 4, 1], "largest_force_eV_per_angstrom": 0.026, "relaxation_settled": true, "thickest_mixed_layer_angstrom": 0.0, "contact_atoms": 48, "contact_atoms_over_3.6_angstrom_from_the_semiconductors": 40, "structure_from_the_learned_potential": {"lattice_angstrom": [[8.029, 0.0, 0.0], [0.0, 8.029, 0.0], [-2.005, -2.029, 38.906]], "species": ["Au", "Au", "Au", "Au", "Ga", "Ga", "Ga", "Ga", "As", "As", "As", "As", "Al", "Al", "Al", "Al", "As", "As", "As", "As", "Ga", "Ga", "Ga", "Ga", "As", "As", "As", "As", "Al", "Al", "Al", "Al", "As", "As", "As", "As", "Ga", "Ga", "Ga", "Ga", "As", "As", "As", "As", "Al", "Al", "Al", "Al", "As", "As", "As", "As", "Ga", "Ga", "Ga", "Ga", "As", "As", "As", "As", "Al", "Al", "Al", "Al", "As", "As", "As", "As", "Ga", "Ga", "Ga", "Ga", "As", "As", "As", "As", "Ga", "Ga", "Ga", "Ga", "Au", "Au", "Au", "Au", "Ga", "Ga", "Ga", "Ga", "Ga", "Ga", "Ga", "Ga", "Au", "Au", "Au", "Au", "Ga", "Ga", "Ga", "Ga", "Ga", "Ga", "Ga", "Ga", "Au", "Au", "Au", "Au", "Ga", "Ga", "Ga", "Ga", "Ga", "Ga", "Ga", "Ga"], "cartesian_positions_angstrom": [[4.015, 6.027, -14.393], [4.015, 2.012, -14.393], [0.0, 2.012, -14.393], [0.0, 6.027, -14.393], [4.013, 4.021, -12.793], [-0.001, 4.021, -12.793], [4.013, 0.007, -12.793], [-0.001, 0.007, -12.793], [6.021, 4.021, -11.356], [6.021, 8.036, -11.357], [2.006, 8.036, -11.355], [2.007, 4.021, -11.354], [6.023, 2.015, -9.941], [6.023, 6.03, -9.941], [2.008, 6.03, -9.938], [2.008, 2.015, -9.938], [8.028, 2.011, -8.521], [-0.001, 6.025, -8.521], [4.017, 6.025, -8.521], [4.017, 2.011, -8.521], [8.032, 8.033, -7.097], [0.002, 4.018, -7.097], [4.015, 4.018, -7.097], [4.015, 8.033, -7.097], [6.024, 0.001, -5.666], [6.024, 4.015, -5.666], [2.009, 0.001, -5.664], [2.009, 4.015, -5.664], [6.022, 6.022, -4.256], [6.022, 2.007, -4.256], [2.007, 6.022, -4.256], [2.007, 2.007, -4.256], [0.0, 6.022, -2.844], [0.0, 2.007, -2.844], [4.015, 6.022, -2.844], [4.015, 2.007, -2.844], [0.0, 0.0, -1.422], [0.0, 4.015, -1.422], [4.015, 0.0, -1.422], [4.015, 4.015, -1.422], [6.022, 0.0, 0.0], [6.022, 4.015, 0.0], [2.007, 0.0, 0.0], [2.007, 4.015, 0.0], [6.022, 6.022, 1.411], [6.022, 2.007, 1.411], [2.007, 6.022, 1.411], [2.007, 2.007, 1.411], [0.0, 6.022, 2.822], [0.0, 2.007, 2.822], [4.015, 6.022, 2.822], [4.015, 2.007, 2.822], [0.0, 0.0, 4.245], [0.0, 4.015, 4.245], [4.015, 0.0, 4.245], [4.015, 4.015, 4.245], [6.023, -0.003, 5.669], [6.023, 4.011, 5.669], [2.008, -0.003, 5.669], [2.008, 4.011, 5.669], [6.02, 6.019, 7.084], [2.006, 6.019, 7.084], [6.02, 2.004, 7.084], [2.006, 2.004, 7.084], [8.027, 6.015, 8.495], [8.027, 2.001, 8.495], [4.013, 6.015, 8.495], [4.013, 2.001, 8.495], [8.029, 4.008, 9.93], [8.029, 8.023, 9.93], [4.014, 4.008, 9.93], [4.014, 8.023, 9.93], [6.022, 8.019, 11.356], [2.007, 8.019, 11.355], [2.007, 4.004, 11.355], [6.022, 4.004, 11.356], [6.022, 6.011, 12.773], [6.022, 1.997, 12.773], [2.008, 1.996, 12.773], [2.008, 6.011, 12.773], [8.029, 1.992, 14.37], [4.014, 1.992, 14.37], [4.014, 6.007, 14.371], [8.029, 6.007, 14.371], [2.006, 6.007, 16.027], [8.026, 8.015, 16.046], [2.006, 1.993, 16.027], [8.026, 4.001, 16.046], [6.021, 6.007, 16.027], [4.012, 8.015, 16.046], [6.021, 1.993, 16.027], [4.012, 4.001, 16.046], [6.02, 3.999, 17.753], [6.02, 8.014, 17.753], [2.005, 3.999, 17.753], [2.005, 8.014, 17.753], [8.027, 4.003, 19.442], [6.021, 6.008, 19.44], [8.027, 8.018, 19.442], [6.021, 1.993, 19.44], [4.012, 4.003, 19.442], [2.006, 6.008, 19.44], [4.012, 8.018, 19.442], [2.006, 1.993, 19.44], [4.015, 1.995, 21.131], [4.015, 6.01, 21.131], [8.03, 1.995, 21.131], [8.03, 6.01, 21.131], [6.022, 1.992, 22.859], [4.016, 4.002, 22.832], [6.022, 6.006, 22.859], [4.016, 8.017, 22.832], [2.007, 1.992, 22.859], [8.031, 4.002, 22.832], [2.007, 6.006, 22.859], [8.031, 8.017, 22.832]]}, "structure_relaxed_in_r2scan": {"lattice_angstrom": [[8.029, 0.0, 0.0], [0.0, 8.029, 0.0], [-2.005, -2.022, 38.841]], "species": ["Au", "Au", "Au", "Au", "Ga", "Ga", "Ga", "Ga", "As", "As", "As", "As", "Al", "Al", "Al", "Al", "As", "As", "As", "As", "Ga", "Ga", "Ga", "Ga", "As", "As", "As", "As", "Al", "Al", "Al", "Al", "As", "As", "As", "As", "Ga", "Ga", "Ga", "Ga", "As", "As", "As", "As", "Al", "Al", "Al", "Al", "As", "As", "As", "As", "Ga", "Ga", "Ga", "Ga", "As", "As", "As", "As", "Al", "Al", "Al", "Al", "As", "As", "As", "As", "Ga", "Ga", "Ga", "Ga", "As", "As", "As", "As", "Ga", "Ga", "Ga", "Ga", "Au", "Au", "Au", "Au", "Ga", "Ga", "Ga", "Ga", "Ga", "Ga", "Ga", "Ga", "Au", "Au", "Au", "Au", "Ga", "Ga", "Ga", "Ga", "Ga", "Ga", "Ga", "Ga", "Au", "Au", "Au", "Au", "Ga", "Ga", "Ga", "Ga", "Ga", "Ga", "Ga", "Ga"], "cartesian_positions_angstrom": [[4.016, 6.025, -14.358], [4.016, 2.01, -14.357], [0.001, 2.01, -14.357], [0.001, 6.025, -14.357], [4.016, 4.018, -12.785], [0.001, 4.018, -12.785], [4.016, 0.003, -12.786], [0.001, 0.003, -12.785], [6.023, 4.017, -11.369], [6.023, 8.032, -11.369], [2.008, 8.032, -11.37], [2.008, 4.017, -11.37], [6.023, 2.01, -9.954], [6.023, 6.024, -9.954], [2.009, 6.025, -9.956], [2.009, 2.01, -9.956], [8.031, 2.009, -8.531], [0.002, 6.024, -8.531], [4.015, 6.024, -8.531], [4.015, 2.009, -8.531], [8.03, 8.031, -7.104], [0.0, 4.016, -7.104], [4.016, 4.016, -7.104], [4.016, 8.031, -7.104], [6.023, 0.0, -5.676], [6.023, 4.015, -5.676], [2.008, 0.0, -5.678], [2.008, 4.015, -5.678], [6.022, 6.022, -4.256], [6.022, 2.007, -4.256], [2.007, 6.022, -4.256], [2.007, 2.007, -4.256], [0.0, 6.022, -2.844], [0.0, 2.007, -2.844], [4.015, 6.022, -2.844], [4.015, 2.007, -2.844], [0.0, 0.0, -1.422], [0.0, 4.015, -1.422], [4.015, 0.0, -1.422], [4.015, 4.015, -1.422], [6.022, 0.0, 0.0], [6.022, 4.015, 0.0], [2.007, 0.0, 0.0], [2.007, 4.015, 0.0], [6.022, 6.022, 1.411], [6.022, 2.007, 1.411], [2.007, 6.022, 1.411], [2.007, 2.007, 1.411], [0.0, 6.022, 2.822], [0.0, 2.007, 2.822], [4.015, 6.022, 2.822], [4.015, 2.007, 2.822], [0.0, 0.0, 4.245], [0.0, 4.015, 4.245], [4.015, 0.0, 4.245], [4.015, 4.015, 4.245], [6.022, -0.002, 5.674], [6.022, 4.013, 5.674], [2.007, -0.002, 5.674], [2.007, 4.013, 5.674], [6.022, 6.02, 7.099], [2.008, 6.02, 7.099], [6.022, 2.005, 7.099], [2.008, 2.005, 7.099], [8.03, 6.018, 8.524], [8.03, 2.003, 8.524], [4.015, 6.018, 8.524], [4.015, 2.003, 8.524], [8.031, 4.01, 9.954], [8.031, 8.025, 9.954], [4.016, 4.01, 9.954], [4.016, 8.025, 9.954], [6.023, 8.023, 11.374], [2.009, 8.023, 11.374], [2.009, 4.009, 11.374], [6.023, 4.009, 11.374], [6.024, 6.016, 12.79], [6.024, 2.001, 12.79], [2.009, 2.001, 12.79], [2.009, 6.016, 12.79], [8.031, 1.997, 14.362], [4.016, 1.997, 14.362], [4.016, 6.012, 14.362], [8.031, 6.012, 14.362], [2.009, 6.01, 16.036], [8.03, 8.018, 16.051], [2.009, 1.995, 16.036], [8.03, 4.004, 16.051], [6.024, 6.01, 16.036], [4.016, 8.018, 16.051], [6.024, 1.995, 16.036], [4.016, 4.004, 16.051], [6.023, 4.002, 17.73], [6.023, 8.017, 17.73], [2.008, 4.002, 17.73], [2.008, 8.017, 17.73], [8.031, 4.004, 19.427], [6.024, 6.009, 19.426], [8.031, 8.018, 19.427], [6.024, 1.995, 19.426], [4.016, 4.004, 19.427], [2.009, 6.009, 19.426], [4.016, 8.018, 19.427], [2.009, 1.995, 19.426], [4.017, 1.996, 21.124], [4.017, 6.011, 21.124], [8.031, 1.996, 21.124], [8.031, 6.011, 21.124], [6.024, 1.995, 22.816], [4.018, 4.003, 22.804], [6.024, 6.01, 22.816], [4.018, 8.018, 22.804], [2.01, 1.995, 22.816], [8.032, 4.003, 22.804], [2.01, 6.01, 22.816], [8.032, 8.018, 22.804]]}}, {"contact_face": "(100)", "contact_strains_percent": [4.1, 4.1], "area_angstrom2": 80.6, "formula": "Al20As45Au20Ga62", "electron_barrier_eV": 1.11, "hole_barrier_eV": 0.63, "interface_energy_J_per_m2": 0.69, "k_mesh": [4, 4, 1], "largest_force_eV_per_angstrom": 0.045, "relaxation_settled": true, "thickest_mixed_layer_angstrom": 0.0, "contact_atoms": 57, "contact_atoms_over_3.6_angstrom_from_the_semiconductors": 38, "structure_from_the_learned_potential": {"lattice_angstrom": [[4.015, 8.029, 0.0], [-8.029, 4.015, 0.0], [4.008, 1.99, 39.287]], "species": ["Au", "Au", "Au", "Au", "Ga", "Ga", "Ga", "Ga", "Ga", "Ga", "Ga", "Ga", "Au", "Au", "Au", "Au", "Ga", "Ga", "Ga", "Ga", "Ga", "As", "As", "As", "As", "As", "Al", "Al", "Al", "Al", "Al", "As", "As", "As", "As", "As", "Ga", "Ga", "Ga", "Ga", "Ga", "As", "As", "As", "As", "As", "Al", "Al", "Al", "Al", "Al", "As", "As", "As", "As", "As", "Ga", "Ga", "Ga", "Ga", "Ga", "As", "As", "As", "As", "As", "Al", "Al", "Al", "Al", "Al", "As", "As", "As", "As", "As", "Ga", "Ga", "Ga", "Ga", "Ga", "As", "As", "As", "As", "As", "Al", "Al", "Al", "Al", "Al", "As", "As", "As", "As", "As", "Ga", "Ga", "Ga", "Ga", "Ga", "As", "As", "As", "As", "As", "Ga", "Ga", "Ga", "Ga", "Ga", "Au", "Au", "Au", "Au", "Ga", "Ga", "Ga", "Ga", "Ga", "Ga", "Ga", "Ga", "Au", "Au", "Au", "Au", "Ga", "Ga", "Ga", "Ga", "Ga", "Ga", "Ga", "Ga", "Au", "Au", "Au", "Au", "Ga", "Ga", "Ga", "Ga", "Ga", "Ga", "Ga", "Ga"], "cartesian_positions_angstrom": [[-0.0, 6.03, -16.88], [-6.022, 4.021, -16.908], [-4.017, 8.038, -16.758], [-2.008, 2.017, -16.605], [-0.124, 0.525, -15.422], [-3.889, 3.51, -15.421], [-5.491, 6.104, -15.392], [-2.528, 9.964, -15.396], [1.657, 4.691, -15.335], [-1.651, 7.371, -15.33], [1.283, 7.685, -15.229], [-1.272, 4.368, -15.229], [-4.72, 10.264, -14.234], [-3.295, 5.809, -14.231], [-0.347, 9.378, -14.159], [0.365, 2.68, -14.154], [-4.01, 8.04, -12.963], [0.023, 0.387, -12.759], [-4.034, 3.643, -12.758], [0.039, 7.312, -12.581], [-0.041, 4.751, -12.581], [-5.988, 8.023, -11.39], [-2.038, 8.047, -11.384], [-6.021, 4.02, -11.365], [2.066, 8.022, -11.329], [-2.064, 4.037, -11.325], [-6.016, 6.044, -9.946], [-2.015, 10.03, -9.942], [2.099, 5.995, -9.928], [-2.098, 6.062, -9.923], [-2.007, 2.014, -9.92], [0.002, 6.026, -8.591], [0.007, 2.005, -8.526], [-0.006, 10.046, -8.525], [-3.978, 10.027, -8.475], [-4.053, 6.039, -8.476], [0.004, 8.015, -7.125], [-0.001, 4.036, -7.126], [-8.025, 4.024, -7.084], [-4.017, 4.013, -7.084], [-4.013, 8.033, -7.052], [-6.02, 4.015, -5.655], [1.991, 4.019, -5.661], [2.001, 8.029, -5.67], [-1.998, 4.016, -5.671], [-1.987, 8.026, -5.661], [-2.007, 10.037, -4.256], [-6.022, 6.022, -4.256], [2.007, 6.022, -4.256], [-2.007, 2.007, -4.256], [-2.007, 6.022, -4.256], [0.0, 10.037, -2.844], [-4.015, 6.022, -2.844], [-4.015, 10.037, -2.844], [0.0, 2.007, -2.844], [0.0, 6.022, -2.844], [-4.015, 4.015, -1.422], [-4.015, 8.029, -1.422], [0.0, 0.0, -1.422], [0.0, 4.015, -1.422], [0.0, 8.029, -1.422], [-6.022, 4.015, 0.0], [2.007, 4.015, 0.0], [2.007, 8.029, 0.0], [-2.007, 4.015, 0.0], [-2.007, 8.029, 0.0], [-2.007, 10.037, 1.411], [-6.022, 6.022, 1.411], [2.007, 6.022, 1.411], [-2.007, 2.007, 1.411], [-2.007, 6.022, 1.411], [0.0, 10.037, 2.822], [-4.015, 6.022, 2.822], [-4.015, 10.037, 2.822], [0.0, 2.007, 2.822], [0.0, 6.022, 2.822], [-4.015, 4.015, 4.245], [-4.015, 8.029, 4.245], [0.0, 0.0, 4.245], [0.0, 4.015, 4.245], [0.0, 8.029, 4.245], [-6.02, 4.006, 5.677], [2.008, 4.011, 5.659], [2.006, 8.03, 5.677], [-2.012, 3.994, 5.666], [-2.001, 8.044, 5.666], [-2.009, 6.019, 7.041], [2.013, 6.011, 7.074], [-6.032, 6.024, 7.075], [-1.986, 10.036, 7.114], [-2.031, 2.001, 7.113], [-4.004, 6.06, 8.452], [-0.014, 5.969, 8.453], [-4.018, 10.021, 8.503], [-0.001, 2.007, 8.504], [-0.001, 10.03, 8.57], [-0.029, 7.917, 9.915], [-4.015, 12.035, 9.91], [-3.982, 4.111, 9.914], [-3.993, 8.018, 9.944], [-0.02, 4.009, 9.944], [1.991, 7.967, 11.331], [-6.004, 4.053, 11.329], [-6.021, 8.016, 11.367], [-2.008, 7.984, 11.394], [-2.005, 4.033, 11.395], [-1.286, 10.064, 12.581], [-2.734, 1.952, 12.582], [2.379, 5.989, 12.746], [-6.395, 6.028, 12.745], [-2.016, 6.008, 12.955], [-0.662, 2.362, 14.138], [-3.352, 9.67, 14.142], [0.219, 6.742, 14.205], [-4.24, 5.288, 14.214], [-5.681, 3.269, 15.234], [1.662, 8.76, 15.232], [-2.676, 3.653, 15.335], [-1.34, 8.371, 15.338], [-0.084, 4.548, 15.367], [-3.941, 7.488, 15.374], [2.524, 6.15, 15.409], [-6.544, 5.88, 15.415], [-0.003, 10.029, 16.889], [4.007, 8.023, 16.612], [-2.015, 6.014, 16.758], [2.0, 4.009, 16.872], [-2.998, 4.019, 18.216], [-2.063, 11.058, 18.168], [0.974, 1.948, 18.22], [2.052, 9.004, 18.169], [-1.032, 8.011, 18.217], [-3.997, 7.002, 18.215], [3.024, 6.07, 18.221], [-0.029, 5.035, 18.213], [1.01, 7.023, 19.644], [-3.037, 9.037, 19.639], [-0.991, 2.994, 19.639], [-5.04, 5.011, 19.64], [1.989, 9.044, 21.065], [-0.998, 8.057, 21.049], [-2.003, 11.018, 21.062], [2.974, 5.97, 21.131], [0.053, 4.982, 21.062], [-3.034, 3.972, 21.046], [-4.082, 7.048, 21.062], [1.024, 2.046, 21.131]]}, "structure_relaxed_in_r2scan": {"lattice_angstrom": [[4.015, 8.029, 0.0], [-8.029, 4.015, 0.0], [4.006, 1.995, 39.256]], "species": ["Au", "Au", "Au", "Au", "Ga", "Ga", "Ga", "Ga", "Ga", "Ga", "Ga", "Ga", "Au", "Au", "Au", "Au", "Ga", "Ga", "Ga", "Ga", "Ga", "As", "As", "As", "As", "As", "Al", "Al", "Al", "Al", "Al", "As", "As", "As", "As", "As", "Ga", "Ga", "Ga", "Ga", "Ga", "As", "As", "As", "As", "As", "Al", "Al", "Al", "Al", "Al", "As", "As", "As", "As", "As", "Ga", "Ga", "Ga", "Ga", "Ga", "As", "As", "As", "As", "As", "Al", "Al", "Al", "Al", "Al", "As", "As", "As", "As", "As", "Ga", "Ga", "Ga", "Ga", "Ga", "As", "As", "As", "As", "As", "Al", "Al", "Al", "Al", "Al", "As", "As", "As", "As", "As", "Ga", "Ga", "Ga", "Ga", "Ga", "As", "As", "As", "As", "As", "Ga", "Ga", "Ga", "Ga", "Ga", "Au", "Au", "Au", "Au", "Ga", "Ga", "Ga", "Ga", "Ga", "Ga", "Ga", "Ga", "Au", "Au", "Au", "Au", "Ga", "Ga", "Ga", "Ga", "Ga", "Ga", "Ga", "Ga", "Au", "Au", "Au", "Au", "Ga", "Ga", "Ga", "Ga", "Ga", "Ga", "Ga", "Ga"], "cartesian_positions_angstrom": [[0.0, 6.027, -16.876], [-6.019, 4.02, -16.828], [-4.014, 8.036, -16.831], [-2.006, 2.012, -16.571], [-0.152, 0.513, -15.395], [-3.857, 3.516, -15.396], [-5.482, 6.175, -15.405], [-2.539, 9.894, -15.405], [1.655, 4.698, -15.321], [-1.649, 7.358, -15.318], [1.292, 7.674, -15.227], [-1.284, 4.377, -15.226], [-4.704, 10.241, -14.205], [-3.318, 5.828, -14.204], [-0.324, 9.387, -14.133], [0.336, 2.667, -14.127], [-4.012, 8.036, -12.934], [0.023, 0.34, -12.769], [-4.035, 3.682, -12.77], [0.025, 7.296, -12.592], [-0.026, 4.761, -12.593], [-5.986, 8.028, -11.372], [-2.043, 8.036, -11.368], [-6.021, 4.018, -11.371], [2.046, 8.044, -11.332], [-2.045, 4.008, -11.331], [-6.019, 6.037, -9.942], [-2.01, 10.029, -9.941], [2.094, 6.012, -9.929], [-2.094, 6.038, -9.926], [-2.007, 2.011, -9.908], [0.001, 6.024, -8.583], [0.009, 2.005, -8.515], [-0.008, 10.044, -8.515], [-3.979, 10.033, -8.476], [-4.051, 6.03, -8.475], [-0.003, 8.014, -7.121], [0.004, 4.034, -7.121], [-8.026, 4.023, -7.08], [-4.017, 4.01, -7.079], [-4.014, 8.031, -7.06], [-6.022, 4.015, -5.66], [1.996, 4.02, -5.667], [1.998, 8.029, -5.677], [-1.997, 4.016, -5.677], [-1.995, 8.025, -5.667], [-2.007, 10.037, -4.256], [-6.022, 6.022, -4.256], [2.007, 6.022, -4.256], [-2.007, 2.007, -4.256], [-2.007, 6.022, -4.256], [0.0, 10.037, -2.844], [-4.015, 6.022, -2.844], [-4.015, 10.037, -2.844], [0.0, 2.007, -2.844], [0.0, 6.022, -2.844], [-4.015, 4.015, -1.422], [-4.015, 8.029, -1.422], [0.0, 0.0, -1.422], [0.0, 4.015, -1.422], [0.0, 8.029, -1.422], [-6.022, 4.015, 0.0], [2.007, 4.015, 0.0], [2.007, 8.029, 0.0], [-2.007, 4.015, 0.0], [-2.007, 8.029, 0.0], [-2.007, 10.037, 1.411], [-6.022, 6.022, 1.411], [2.007, 6.022, 1.411], [-2.007, 2.007, 1.411], [-2.007, 6.022, 1.411], [0.0, 10.037, 2.822], [-4.015, 6.022, 2.822], [-4.015, 10.037, 2.822], [0.0, 2.007, 2.822], [0.0, 6.022, 2.822], [-4.015, 4.015, 4.245], [-4.015, 8.029, 4.245], [0.0, 0.0, 4.245], [0.0, 4.015, 4.245], [0.0, 8.029, 4.245], [-6.021, 4.003, 5.677], [2.007, 4.012, 5.657], [2.006, 8.035, 5.677], [-2.013, 3.999, 5.667], [-2.002, 8.039, 5.667], [-2.008, 6.019, 7.055], [2.015, 6.013, 7.074], [-6.03, 6.024, 7.073], [-1.99, 10.03, 7.116], [-2.026, 2.007, 7.116], [-4.011, 6.066, 8.461], [-0.004, 5.968, 8.462], [-4.021, 10.02, 8.507], [0.005, 2.013, 8.506], [-0.0, 10.031, 8.572], [-0.011, 7.924, 9.917], [-4.015, 12.038, 9.903], [-4.004, 4.109, 9.917], [-4.001, 8.022, 9.954], [-0.014, 4.011, 9.954], [2.017, 7.993, 11.331], [-6.031, 4.036, 11.332], [-6.022, 8.021, 11.395], [-1.999, 7.985, 11.378], [-2.016, 4.042, 11.377], [-1.274, 10.054, 12.597], [-2.743, 1.973, 12.596], [2.353, 6.011, 12.77], [-6.371, 6.017, 12.771], [-2.011, 6.013, 12.939], [-0.652, 2.292, 14.14], [-3.365, 9.738, 14.141], [0.196, 6.718, 14.194], [-4.215, 5.312, 14.197], [-5.653, 3.296, 15.231], [1.633, 8.735, 15.229], [-2.68, 3.641, 15.318], [-1.341, 8.386, 15.319], [-0.133, 4.528, 15.348], [-3.89, 7.504, 15.349], [2.506, 6.179, 15.407], [-6.525, 5.85, 15.41], [-0.004, 10.029, 16.898], [4.01, 8.023, 16.598], [-2.012, 6.016, 16.772], [2.003, 4.009, 16.804], [-3.012, 4.027, 18.205], [-2.069, 11.044, 18.156], [0.959, 1.935, 18.18], [2.06, 9.016, 18.157], [-1.015, 8.005, 18.205], [-4.0, 6.978, 18.184], [3.045, 6.083, 18.181], [-0.026, 5.053, 18.183], [1.027, 6.999, 19.633], [-3.048, 9.001, 19.614], [-0.979, 3.03, 19.615], [-5.052, 5.033, 19.633], [2.007, 9.04, 21.03], [-1.0, 8.04, 21.025], [-2.024, 11.023, 21.028], [2.998, 5.951, 21.126], [0.057, 4.985, 21.09], [-3.028, 3.99, 21.026], [-4.085, 7.048, 21.091], [1.003, 2.062, 21.126]]}}, {"contact_face": "(110)", "contact_strains_percent": [-1.3, -6.9], "area_angstrom2": 96.7, "formula": "Al24As48Au21Ga69", "electron_barrier_eV": 0.99, "hole_barrier_eV": 0.75, "interface_energy_J_per_m2": 0.75, "k_mesh": [6, 2, 1], "largest_force_eV_per_angstrom": 0.097, "relaxation_settled": true, "thickest_mixed_layer_angstrom": 0.0, "contact_atoms": 66, "contact_atoms_over_3.6_angstrom_from_the_semiconductors": 48, "structure_from_the_learned_potential": {"lattice_angstrom": [[4.015, 4.015, 0.0], [-12.044, 12.044, 0.0], [6.403, -2.762, 36.04]], "species": ["Ga", "Ga", "Ga", "Ga", "Au", "Ga", "Au", "Au", "Ga", "Ga", "Au", "Au", "Ga", "Ga", "Ga", "Ga", "Ga", "Ga", "As", "As", "As", "As", "As", "As", "Al", "Al", "Al", "Al", "Al", "Al", "As", "As", "As", "As", "As", "As", "Ga", "Ga", "Ga", "Ga", "Ga", "Ga", "As", "As", "As", "As", "As", "As", "Al", "Al", "Al", "Al", "Al", "Al", "As", "As", "As", "As", "As", "As", "Ga", "Ga", "Ga", "Ga", "Ga", "Ga", "As", "As", "As", "As", "As", "As", "Al", "Al", "Al", "Al", "Al", "Al", "As", "As", "As", "As", "As", "As", "Ga", "Ga", "Ga", "Ga", "Ga", "Ga", "As", "As", "As", "As", "As", "As", "Al", "Al", "Al", "Al", "Al", "Al", "As", "As", "As", "As", "As", "As", "Ga", "Ga", "Ga", "Ga", "Ga", "Ga", "Au", "Ga", "Ga", "Au", "Ga", "Ga", "Ga", "Ga", "Ga", "Au", "Au", "Ga", "Ga", "Ga", "Ga", "Au", "Ga", "Au", "Au", "Ga", "Au", "Ga", "Ga", "Ga", "Au", "Au", "Au", "Au", "Ga", "Ga", "Ga", "Ga", "Ga", "Ga", "Ga", "Ga", "Au", "Au", "Au", "Au", "Ga", "Ga", "Ga", "Ga", "Ga", "Ga", "Ga", "Ga"], "cartesian_positions_angstrom": [[3.283, 4.032, -15.577], [-6.748, 11.342, -15.031], [-3.674, 8.365, -14.98], [-2.648, 2.87, -14.933], [-4.183, 10.965, -14.986], [-5.646, 6.365, -14.933], [-0.999, 7.846, -14.907], [-0.397, 5.0, -14.976], [-9.998, 13.87, -14.895], [-8.872, 9.665, -14.598], [-7.472, 13.893, -14.571], [-0.332, 2.163, -14.214], [-11.922, 11.938, -12.945], [-7.972, 11.993, -12.823], [-4.052, 7.269, -12.689], [-4.086, 4.722, -12.67], [-8.054, 7.981, -12.704], [0.026, 4.147, -12.667], [-9.986, 12.041, -11.406], [2.122, 4.05, -11.418], [-2.064, 8.029, -11.351], [-6.032, 8.021, -11.363], [-2.035, 4.085, -11.343], [-6.034, 12.004, -11.291], [-10.01, 14.08, -9.986], [-6.013, 14.058, -9.936], [-1.976, 2.041, -9.961], [-2.095, 10.032, -9.923], [-1.978, 6.062, -9.892], [-6.021, 9.998, -9.889], [0.035, 2.029, -8.554], [-4.043, 6.025, -8.546], [-8.026, 14.067, -8.541], [-8.041, 10.026, -8.508], [0.042, 6.029, -8.521], [-4.044, 10.024, -8.465], [0.008, 0.02, -7.112], [-4.002, 4.029, -7.102], [-8.033, 12.053, -7.104], [0.02, 4.025, -7.097], [-4.022, 8.002, -7.077], [-4.033, 12.044, -7.067], [-6.04, 12.048, -5.662], [-10.036, 12.047, -5.677], [-1.999, 8.025, -5.671], [-6.03, 8.028, -5.658], [2.024, 4.015, -5.673], [-1.994, 4.017, -5.674], [-6.022, 10.037, -4.256], [-10.037, 10.037, -4.256], [-2.007, 6.022, -4.256], [-6.022, 6.022, -4.256], [2.007, 2.007, -4.256], [-2.007, 2.007, -4.256], [-4.015, 10.037, -2.844], [-8.029, 10.037, -2.844], [0.0, 6.022, -2.844], [-4.015, 6.022, -2.844], [-8.029, 14.051, -2.844], [0.0, 2.007, -2.844], [-8.029, 8.029, -1.422], [-8.029, 12.044, -1.422], [-4.015, 4.015, -1.422], [-4.015, 8.029, -1.422], [0.0, 0.0, -1.422], [0.0, 4.015, -1.422], [-6.022, 12.044, 0.0], [-10.037, 12.044, 0.0], [-2.007, 8.029, 0.0], [-6.022, 8.029, 0.0], [2.007, 4.015, 0.0], [-2.007, 4.015, 0.0], [-6.022, 10.037, 1.411], [-10.037, 10.037, 1.411], [-2.007, 6.022, 1.411], [-6.022, 6.022, 1.411], [2.007, 2.007, 1.411], [-2.007, 2.007, 1.411], [-4.015, 10.037, 2.822], [-8.029, 10.037, 2.822], [0.0, 6.022, 2.822], [-4.015, 6.022, 2.822], [-8.029, 14.051, 2.822], [0.0, 2.007, 2.822], [-8.029, 8.029, 4.245], [-8.029, 12.044, 4.245], [-4.015, 4.015, 4.245], [-4.015, 8.029, 4.245], [0.0, 0.0, 4.245], [0.0, 4.015, 4.245], [-6.018, 12.036, 5.734], [-10.033, 12.064, 5.667], [-2.01, 8.031, 5.67], [-6.023, 7.993, 5.685], [2.01, 4.003, 5.659], [-2.01, 4.012, 5.663], [-2.015, 6.026, 7.046], [2.008, 6.006, 7.034], [-10.014, 14.058, 7.081], [-2.034, 10.009, 7.111], [-10.033, 10.097, 7.108], [-6.014, 9.966, 7.128], [-3.998, 5.949, 8.484], [-0.016, 2.057, 8.449], [-0.001, 6.0, 8.468], [-8.031, 10.04, 8.549], [-8.041, 14.088, 8.558], [-4.002, 9.976, 8.614], [-3.78, 3.932, 9.893], [-4.788, 12.04, 9.889], [-7.285, 12.061, 9.882], [-0.037, 0.092, 9.903], [-0.204, 4.044, 9.899], [-4.048, 7.896, 9.983], [-2.011, 3.918, 11.766], [2.318, 5.314, 11.87], [-2.36, 6.532, 11.979], [-8.024, 9.874, 11.863], [-5.475, 9.627, 12.034], [-3.463, 11.322, 12.071], [-6.564, 14.228, 12.023], [-8.596, 12.456, 12.063], [-0.642, 8.537, 12.184], [-4.931, 7.092, 12.204], [-11.15, 12.736, 12.145], [0.6, 3.271, 12.155], [1.089, 6.973, 14.173], [-1.058, 4.898, 14.13], [-7.053, 10.864, 14.188], [1.484, 4.406, 14.294], [-10.126, 13.858, 14.296], [-1.449, 7.449, 14.394], [-7.584, 13.383, 14.311], [-1.917, 10.025, 14.403], [-4.473, 10.466, 14.36], [-5.024, 12.964, 14.203], [-3.973, 7.929, 14.521], [-8.046, 15.923, 14.471], [-4.967, 6.928, 16.757], [-8.07, 9.884, 16.424], [-11.042, 12.942, 16.664], [-1.952, 3.947, 16.468], [0.592, 3.47, 16.616], [-2.417, 6.484, 16.663], [-5.5, 9.457, 16.533], [-8.508, 12.451, 16.569], [-0.468, 8.402, 16.667], [-3.504, 11.398, 16.634], [-6.568, 14.414, 16.523], [2.502, 5.434, 16.487], [-4.528, 10.366, 18.822], [-7.462, 13.435, 18.811], [1.713, 4.526, 18.837], [-1.448, 7.41, 18.974], [1.172, 7.057, 18.884], [-1.963, 9.964, 18.967], [-4.803, 13.012, 18.965], [-7.781, 15.975, 19.082], [-4.011, 7.837, 19.089], [-7.048, 10.957, 18.526], [-9.952, 14.027, 18.743], [-0.874, 4.936, 18.681]]}, "structure_relaxed_in_r2scan": {"lattice_angstrom": [[4.015, 4.015, 0.0], [-12.044, 12.044, 0.0], [6.424, -2.804, 35.942]], "species": ["Ga", "Ga", "Ga", "Ga", "Au", "Ga", "Au", "Au", "Ga", "Ga", "Au", "Au", "Ga", "Ga", "Ga", "Ga", "Ga", "Ga", "As", "As", "As", "As", "As", "As", "Al", "Al", "Al", "Al", "Al", "Al", "As", "As", "As", "As", "As", "As", "Ga", "Ga", "Ga", "Ga", "Ga", "Ga", "As", "As", "As", "As", "As", "As", "Al", "Al", "Al", "Al", "Al", "Al", "As", "As", "As", "As", "As", "As", "Ga", "Ga", "Ga", "Ga", "Ga", "Ga", "As", "As", "As", "As", "As", "As", "Al", "Al", "Al", "Al", "Al", "Al", "As", "As", "As", "As", "As", "As", "Ga", "Ga", "Ga", "Ga", "Ga", "Ga", "As", "As", "As", "As", "As", "As", "Al", "Al", "Al", "Al", "Al", "Al", "As", "As", "As", "As", "As", "As", "Ga", "Ga", "Ga", "Ga", "Ga", "Ga", "Au", "Ga", "Ga", "Au", "Ga", "Ga", "Ga", "Ga", "Ga", "Au", "Au", "Ga", "Ga", "Ga", "Ga", "Au", "Ga", "Au", "Au", "Ga", "Au", "Ga", "Ga", "Ga", "Au", "Au", "Au", "Au", "Ga", "Ga", "Ga", "Ga", "Ga", "Ga", "Ga", "Ga", "Au", "Au", "Au", "Au", "Ga", "Ga", "Ga", "Ga", "Ga", "Ga", "Ga", "Ga"], "cartesian_positions_angstrom": [[3.19, 4.006, -15.588], [-6.737, 11.342, -15.072], [-3.707, 8.351, -14.964], [-2.651, 2.882, -14.865], [-4.202, 10.956, -14.957], [-5.7, 6.314, -14.946], [-1.029, 7.822, -14.888], [-0.436, 5.032, -14.856], [-9.916, 13.856, -14.86], [-8.835, 9.737, -14.555], [-7.415, 13.856, -14.528], [-0.278, 2.152, -14.272], [-11.921, 11.905, -12.956], [-8.031, 11.929, -12.833], [-4.02, 7.311, -12.656], [-4.067, 4.776, -12.694], [-8.044, 8.045, -12.697], [0.043, 4.088, -12.618], [-10.014, 12.04, -11.373], [2.137, 4.025, -11.395], [-2.02, 8.032, -11.345], [-6.015, 8.035, -11.35], [-2.043, 4.067, -11.341], [-6.06, 12.007, -11.311], [-10.01, 14.064, -9.96], [-6.03, 14.047, -9.939], [-1.985, 2.025, -9.96], [-2.08, 10.032, -9.928], [-1.974, 6.056, -9.901], [-6.019, 10.015, -9.892], [0.022, 2.024, -8.542], [-4.035, 6.029, -8.538], [-8.027, 14.06, -8.516], [-8.044, 10.029, -8.509], [0.038, 6.02, -8.512], [-4.035, 10.031, -8.466], [0.004, 0.014, -7.106], [-4.004, 4.029, -7.106], [-8.035, 12.046, -7.099], [0.014, 4.017, -7.094], [-4.019, 8.007, -7.08], [-4.028, 12.048, -7.073], [-6.037, 12.046, -5.663], [-10.04, 12.046, -5.673], [-1.998, 8.026, -5.672], [-6.027, 8.028, -5.662], [2.018, 4.016, -5.671], [-1.999, 4.017, -5.674], [-6.022, 10.037, -4.256], [-10.037, 10.037, -4.256], [-2.007, 6.022, -4.256], [-6.022, 6.022, -4.256], [2.007, 2.007, -4.256], [-2.007, 2.007, -4.256], [-4.015, 10.037, -2.844], [-8.029, 10.037, -2.844], [0.0, 6.022, -2.844], [-4.015, 6.022, -2.844], [-8.029, 14.051, -2.844], [0.0, 2.007, -2.844], [-8.029, 8.029, -1.422], [-8.029, 12.044, -1.422], [-4.015, 4.015, -1.422], [-4.015, 8.029, -1.422], [0.0, 0.0, -1.422], [0.0, 4.015, -1.422], [-6.022, 12.044, 0.0], [-10.037, 12.044, 0.0], [-2.007, 8.029, 0.0], [-6.022, 8.029, 0.0], [2.007, 4.015, 0.0], [-2.007, 4.015, 0.0], [-6.022, 10.037, 1.411], [-10.037, 10.037, 1.411], [-2.007, 6.022, 1.411], [-6.022, 6.022, 1.411], [2.007, 2.007, 1.411], [-2.007, 2.007, 1.411], [-4.015, 10.037, 2.822], [-8.029, 10.037, 2.822], [0.0, 6.022, 2.822], [-4.015, 6.022, 2.822], [-8.029, 14.051, 2.822], [0.0, 2.007, 2.822], [-8.029, 8.029, 4.245], [-8.029, 12.044, 4.245], [-4.015, 4.015, 4.245], [-4.015, 8.029, 4.245], [0.0, 0.0, 4.245], [0.0, 4.015, 4.245], [-6.018, 12.033, 5.721], [-10.038, 12.06, 5.66], [-2.009, 8.038, 5.662], [-6.017, 7.993, 5.677], [2.01, 3.999, 5.653], [-2.009, 4.013, 5.654], [-2.011, 6.03, 7.046], [2.012, 6.004, 7.037], [-10.018, 14.055, 7.09], [-2.025, 10.012, 7.124], [-10.046, 10.089, 7.11], [-5.995, 9.966, 7.129], [-3.982, 5.955, 8.489], [-0.018, 2.05, 8.457], [0.004, 6.007, 8.453], [-8.026, 10.035, 8.503], [-8.048, 14.056, 8.57], [-3.99, 9.999, 8.631], [-3.72, 3.93, 9.892], [-4.773, 12.102, 9.888], [-7.254, 12.0, 9.864], [-0.034, 0.065, 9.916], [-0.265, 4.058, 9.88], [-4.005, 7.908, 10.001], [-1.986, 3.92, 11.794], [2.361, 5.33, 11.966], [-2.389, 6.493, 12.076], [-8.013, 9.904, 11.909], [-5.454, 9.596, 12.097], [-3.504, 11.322, 12.075], [-6.56, 14.285, 12.041], [-8.535, 12.505, 12.043], [-0.734, 8.517, 12.135], [-4.968, 7.062, 12.192], [-11.087, 12.811, 12.109], [0.667, 3.331, 12.138], [1.069, 6.998, 14.126], [-1.034, 4.883, 14.148], [-7.038, 10.911, 14.168], [1.503, 4.435, 14.323], [-10.112, 13.894, 14.289], [-1.457, 7.432, 14.391], [-7.558, 13.423, 14.308], [-1.904, 9.999, 14.413], [-4.454, 10.454, 14.394], [-5.008, 12.956, 14.189], [-3.972, 7.916, 14.512], [-8.023, 15.95, 14.421], [-5.008, 6.922, 16.737], [-8.06, 9.927, 16.393], [-11.003, 12.956, 16.608], [-1.978, 3.916, 16.422], [0.572, 3.485, 16.587], [-2.456, 6.46, 16.611], [-5.514, 9.441, 16.531], [-8.485, 12.474, 16.54], [-0.486, 8.398, 16.635], [-3.542, 11.435, 16.645], [-6.562, 14.424, 16.526], [2.537, 5.418, 16.503], [-4.586, 10.368, 18.806], [-7.48, 13.456, 18.811], [1.644, 4.521, 18.8], [-1.496, 7.386, 18.885], [1.157, 7.048, 18.785], [-1.997, 9.946, 18.942], [-4.833, 12.989, 18.937], [-7.849, 16.003, 18.985], [-4.036, 7.84, 19.058], [-7.093, 10.96, 18.541], [-9.954, 14.043, 18.682], [-0.905, 4.924, 18.617]]}}, {"contact_face": "(110)", "contact_strains_percent": [-1.3, -6.9], "area_angstrom2": 96.7, "formula": "Al24As50Au24Ga72", "electron_barrier_eV": 1.1, "hole_barrier_eV": 0.64, "interface_energy_J_per_m2": 0.74, "k_mesh": [4, 2, 1], "largest_force_eV_per_angstrom": 0.076, "relaxation_settled": true, "thickest_mixed_layer_angstrom": 0.0, "contact_atoms": 72, "contact_atoms_over_3.6_angstrom_from_the_semiconductors": 52, "structure_from_the_learned_potential": {"lattice_angstrom": [[8.029, 0.0, 0.0], [0.0, 12.044, 0.0], [4.006, -4.663, 37.175]], "species": ["Ga", "Ga", "Ga", "Ga", "Ga", "Ga", "Ga", "Ga", "Au", "Au", "Au", "Au", "Au", "Au", "Ga", "Ga", "Ga", "Ga", "Ga", "Ga", "Ga", "Ga", "Au", "Au", "As", "As", "As", "As", "Al", "Al", "Al", "Al", "Al", "Al", "As", "As", "As", "As", "As", "As", "Ga", "Ga", "Ga", "Ga", "Ga", "Ga", "As", "As", "As", "As", "As", "As", "Al", "Al", "Al", "Al", "Al", "Al", "As", "As", "As", "As", "As", "As", "Ga", "Ga", "Ga", "Ga", "Ga", "Ga", "As", "As", "As", "As", "As", "As", "Al", "Al", "Al", "Al", "Al", "Al", "As", "As", "As", "As", "As", "As", "Ga", "Ga", "Ga", "Ga", "Ga", "Ga", "As", "As", "As", "As", "As", "As", "Al", "Al", "Al", "Al", "Al", "Al", "As", "As", "As", "As", "As", "As", "Ga", "Ga", "Ga", "Ga", "Ga", "Ga", "As", "As", "As", "As", "Ga", "Au", "Au", "Ga", "Ga", "Ga", "Ga", "Ga", "Ga", "Ga", "Au", "Au", "Ga", "Ga", "Au", "Ga", "Au", "Ga", "Au", "Au", "Ga", "Ga", "Ga", "Ga", "Ga", "Ga", "Ga", "Ga", "Au", "Au", "Au", "Au", "Ga", "Ga", "Ga", "Ga", "Ga", "Ga", "Ga", "Ga", "Au", "Au", "Au", "Au", "Ga", "Ga", "Ga", "Ga"], "cartesian_positions_angstrom": [[2.01, 4.68, -15.313], [6.024, 4.68, -15.3], [6.024, 7.379, -15.313], [2.01, 7.377, -15.327], [6.024, 1.368, -14.82], [2.01, 10.678, -14.764], [2.01, 1.374, -14.807], [6.024, 10.676, -14.783], [0.006, 8.991, -14.934], [4.019, 3.065, -14.926], [4.018, 8.991, -14.934], [0.004, 3.065, -14.927], [0.004, 6.028, -14.05], [4.01, 6.028, -14.049], [4.02, 1.468, -12.749], [8.025, 1.468, -12.749], [-0.003, 10.578, -12.734], [4.022, 10.578, -12.733], [4.018, 7.937, -12.452], [0.002, 4.114, -12.45], [0.003, 7.937, -12.452], [4.017, 4.114, -12.449], [6.024, 12.049, -11.944], [2.009, 0.005, -11.961], [2.01, 4.036, -11.088], [6.026, 8.019, -11.09], [2.011, 8.02, -11.09], [6.025, 4.038, -11.087], [6.023, 1.786, -10.055], [2.007, 10.277, -10.058], [2.008, 1.781, -10.06], [6.021, 10.272, -10.052], [6.022, 6.03, -9.712], [2.008, 6.03, -9.714], [4.014, 1.925, -8.594], [4.013, 10.126, -8.591], [0.002, 1.925, -8.594], [8.03, 10.126, -8.592], [4.015, 6.024, -8.373], [0.001, 6.024, -8.373], [4.016, 12.049, -7.089], [0.002, 12.049, -7.089], [4.016, 3.928, -7.1], [0.002, 8.12, -7.101], [4.015, 8.12, -7.102], [8.032, 3.928, -7.1], [6.024, -0.0, -5.663], [6.024, 3.986, -5.672], [6.024, 8.059, -5.674], [2.009, 0.0, -5.663], [2.01, 3.986, -5.672], [2.009, 8.059, -5.673], [6.022, 10.037, -4.256], [6.022, 2.007, -4.256], [6.022, 6.022, -4.256], [2.007, 10.037, -4.256], [2.007, 2.007, -4.256], [2.007, 6.022, -4.256], [0.0, 10.037, -2.844], [0.0, 2.007, -2.844], [0.0, 6.022, -2.844], [4.015, 10.037, -2.844], [4.015, 2.007, -2.844], [4.015, 6.022, -2.844], [0.0, 0.0, -1.422], [8.029, 4.015, -1.422], [8.029, 8.029, -1.422], [4.015, 12.044, -1.422], [4.015, 4.015, -1.422], [4.015, 8.029, -1.422], [6.022, 0.0, 0.0], [6.022, 4.015, 0.0], [6.022, 8.029, 0.0], [2.007, 0.0, 0.0], [2.007, 4.015, 0.0], [2.007, 8.029, 0.0], [6.022, 10.037, 1.411], [6.022, 2.007, 1.411], [6.022, 6.022, 1.411], [2.007, 10.037, 1.411], [2.007, 2.007, 1.411], [2.007, 6.022, 1.411], [0.0, 10.037, 2.822], [0.0, 2.007, 2.822], [0.0, 6.022, 2.822], [4.015, 10.037, 2.822], [4.015, 2.007, 2.822], [4.015, 6.022, 2.822], [0.0, 0.0, 4.245], [8.029, 4.015, 4.245], [8.029, 8.029, 4.245], [4.015, 12.044, 4.245], [4.015, 4.015, 4.245], [4.015, 8.029, 4.245], [6.022, 0.013, 5.705], [6.022, 4.012, 5.644], [6.023, 8.007, 5.704], [2.008, -0.012, 5.67], [2.008, 4.011, 5.647], [2.008, 8.034, 5.672], [2.007, 2.008, 7.052], [2.008, 6.012, 7.053], [2.006, 10.034, 7.09], [6.02, 10.031, 7.098], [6.02, 2.061, 7.103], [6.02, 5.961, 7.104], [0.02, 2.106, 8.482], [3.991, 2.107, 8.484], [0.022, 5.904, 8.489], [3.991, 5.903, 8.492], [4.006, 10.032, 8.54], [0.005, 10.031, 8.54], [0.026, 7.929, 9.833], [3.996, 7.93, 9.833], [4.0, 0.091, 9.839], [0.019, 0.09, 9.838], [3.306, 3.992, 10.023], [0.697, 3.992, 10.021], [6.025, 7.697, 11.199], [2.01, 7.637, 11.241], [6.023, 0.349, 11.185], [2.009, 0.367, 11.229], [6.012, 5.389, 11.978], [4.005, 4.023, 12.54], [-0.006, 4.025, 12.536], [6.013, 2.388, 12.612], [1.999, 5.641, 12.742], [1.998, 2.417, 12.663], [6.017, 8.503, 13.491], [2.003, 8.611, 13.429], [6.016, 11.468, 13.409], [2.003, 11.475, 13.446], [4.03, 9.996, 13.839], [8.009, 9.997, 13.836], [4.141, 5.482, 14.753], [7.877, 5.483, 14.747], [6.002, 1.381, 15.144], [8.005, 2.941, 15.062], [1.994, 6.775, 15.299], [3.996, 2.942, 15.069], [1.988, 1.387, 15.174], [6.01, 6.956, 15.553], [8.008, 11.89, 15.513], [4.0, 11.89, 15.515], [0.072, 8.38, 15.804], [3.915, 8.379, 15.806], [1.99, 2.78, 17.353], [1.996, 8.655, 17.841], [6.005, 2.777, 17.329], [6.011, 8.641, 17.794], [-0.006, 10.259, 17.598], [-0.016, 4.408, 17.429], [4.0, 10.259, 17.6], [3.993, 4.408, 17.437], [6.01, 11.91, 17.476], [6.004, 5.911, 17.938], [1.995, 11.928, 17.486], [1.988, 5.957, 17.811], [-0.007, 11.766, 19.771], [-0.003, 5.698, 19.946], [4.006, 11.767, 19.771], [3.998, 5.699, 19.947], [6.016, 7.356, 20.132], [6.016, 1.38, 19.551], [2.0, 7.34, 20.105], [2.0, 1.383, 19.574], [4.008, 9.002, 20.023], [4.008, 3.008, 19.708], [-0.01, 9.003, 20.023], [-0.008, 3.01, 19.704]]}, "structure_relaxed_in_r2scan": {"lattice_angstrom": [[8.029, 0.0, 0.0], [0.0, 12.044, 0.0], [4.008, -4.464, 37.1]], "species": ["Ga", "Ga", "Ga", "Ga", "Ga", "Ga", "Ga", "Ga", "Au", "Au", "Au", "Au", "Au", "Au", "Ga", "Ga", "Ga", "Ga", "Ga", "Ga", "Ga", "Ga", "Au", "Au", "As", "As", "As", "As", "Al", "Al", "Al", "Al", "Al", "Al", "As", "As", "As", "As", "As", "As", "Ga", "Ga", "Ga", "Ga", "Ga", "Ga", "As", "As", "As", "As", "As", "As", "Al", "Al", "Al", "Al", "Al", "Al", "As", "As", "As", "As", "As", "As", "Ga", "Ga", "Ga", "Ga", "Ga", "Ga", "As", "As", "As", "As", "As", "As", "Al", "Al", "Al", "Al", "Al", "Al", "As", "As", "As", "As", "As", "As", "Ga", "Ga", "Ga", "Ga", "Ga", "Ga", "As", "As", "As", "As", "As", "As", "Al", "Al", "Al", "Al", "Al", "Al", "As", "As", "As", "As", "As", "As", "Ga", "Ga", "Ga", "Ga", "Ga", "Ga", "As", "As", "As", "As", "Ga", "Au", "Au", "Ga", "Ga", "Ga", "Ga", "Ga", "Ga", "Ga", "Au", "Au", "Ga", "Ga", "Au", "Ga", "Au", "Ga", "Au", "Au", "Ga", "Ga", "Ga", "Ga", "Ga", "Ga", "Ga", "Ga", "Au", "Au", "Au", "Au", "Ga", "Ga", "Ga", "Ga", "Ga", "Ga", "Ga", "Ga", "Au", "Au", "Au", "Au", "Ga", "Ga", "Ga", "Ga"], "cartesian_positions_angstrom": [[2.008, 4.67, -15.248], [6.022, 4.666, -15.213], [6.023, 7.359, -15.266], [2.008, 7.351, -15.306], [6.023, 1.346, -14.735], [2.009, 10.711, -14.638], [2.007, 1.349, -14.716], [6.023, 10.712, -14.655], [0.003, 9.01, -14.968], [4.013, 3.038, -14.968], [4.014, 9.01, -14.969], [0.002, 3.039, -14.968], [0.008, 6.03, -13.986], [4.008, 6.031, -13.986], [4.019, 1.458, -12.758], [8.027, 1.458, -12.759], [-0.0, 10.574, -12.697], [4.016, 10.574, -12.697], [4.02, 8.004, -12.451], [-0.004, 4.039, -12.46], [-0.004, 8.003, -12.451], [4.019, 4.039, -12.461], [6.023, 12.052, -11.964], [2.008, 0.009, -11.968], [2.007, 4.029, -11.114], [6.023, 8.027, -11.1], [2.008, 8.02, -11.112], [6.022, 4.029, -11.105], [6.022, 1.765, -10.072], [2.007, 10.284, -10.076], [2.007, 1.767, -10.075], [6.022, 10.29, -10.069], [6.022, 6.024, -9.739], [2.007, 6.021, -9.744], [4.014, 1.929, -8.599], [4.013, 10.119, -8.596], [0.0, 1.929, -8.599], [8.031, 10.119, -8.596], [4.013, 6.025, -8.386], [0.002, 6.025, -8.387], [4.014, 12.045, -7.09], [0.001, 12.045, -7.09], [4.014, 3.929, -7.109], [0.001, 8.12, -7.108], [4.014, 8.12, -7.108], [8.03, 3.929, -7.109], [6.022, 0.001, -5.668], [6.022, 3.988, -5.682], [6.022, 8.056, -5.681], [2.007, 0.001, -5.666], [2.007, 3.988, -5.681], [2.007, 8.057, -5.68], [6.022, 10.037, -4.256], [6.022, 2.007, -4.256], [6.022, 6.022, -4.256], [2.007, 10.037, -4.256], [2.007, 2.007, -4.256], [2.007, 6.022, -4.256], [0.0, 10.037, -2.844], [0.0, 2.007, -2.844], [0.0, 6.022, -2.844], [4.015, 10.037, -2.844], [4.015, 2.007, -2.844], [4.015, 6.022, -2.844], [0.0, 0.0, -1.422], [8.029, 4.015, -1.422], [8.029, 8.029, -1.422], [4.015, 12.044, -1.422], [4.015, 4.015, -1.422], [4.015, 8.029, -1.422], [6.022, 0.0, 0.0], [6.022, 4.015, 0.0], [6.022, 8.029, 0.0], [2.007, 0.0, 0.0], [2.007, 4.015, 0.0], [2.007, 8.029, 0.0], [6.022, 10.037, 1.411], [6.022, 2.007, 1.411], [6.022, 6.022, 1.411], [2.007, 10.037, 1.411], [2.007, 2.007, 1.411], [2.007, 6.022, 1.411], [0.0, 10.037, 2.822], [0.0, 2.007, 2.822], [0.0, 6.022, 2.822], [4.015, 10.037, 2.822], [4.015, 2.007, 2.822], [4.015, 6.022, 2.822], [0.0, 0.0, 4.245], [8.029, 4.015, 4.245], [8.029, 8.029, 4.245], [4.015, 12.044, 4.245], [4.015, 4.015, 4.245], [4.015, 8.029, 4.245], [6.022, -0.022, 5.699], [6.022, 3.994, 5.647], [6.022, 7.975, 5.693], [2.007, -0.047, 5.667], [2.007, 3.995, 5.65], [2.007, 7.996, 5.666], [2.007, 1.972, 7.049], [2.007, 5.988, 7.086], [2.007, 9.983, 7.094], [6.022, 9.982, 7.103], [6.021, 2.022, 7.096], [6.022, 5.941, 7.125], [0.014, 2.04, 8.478], [3.998, 2.04, 8.479], [0.013, 5.87, 8.529], [4.001, 5.87, 8.53], [4.006, 9.945, 8.543], [0.007, 9.945, 8.543], [0.016, 7.879, 9.909], [3.996, 7.88, 9.909], [3.996, -0.005, 9.809], [0.017, -0.005, 9.809], [3.29, 3.911, 9.99], [0.722, 3.912, 9.989], [6.02, 7.645, 11.292], [2.006, 7.61, 11.326], [6.021, 0.265, 11.133], [2.006, 0.255, 11.193], [6.018, 5.515, 12.501], [3.992, 3.941, 12.511], [0.015, 3.941, 12.509], [6.018, 2.374, 12.394], [2.003, 5.619, 12.814], [2.004, 2.337, 12.506], [6.019, 8.502, 13.551], [2.003, 8.612, 13.505], [6.018, 11.526, 13.407], [2.003, 11.491, 13.47], [4.043, 10.006, 13.866], [7.994, 10.007, 13.866], [4.087, 5.489, 14.654], [7.948, 5.489, 14.652], [6.015, 1.525, 14.95], [8.034, 3.018, 15.169], [2.002, 6.802, 15.397], [3.996, 3.018, 15.171], [2.001, 1.474, 15.077], [6.018, 6.842, 15.573], [7.999, 12.02, 15.424], [4.032, 12.019, 15.424], [0.024, 8.362, 15.826], [3.98, 8.361, 15.825], [2.0, 2.87, 17.268], [2.001, 8.752, 17.763], [6.015, 2.846, 17.208], [6.015, 8.737, 17.768], [-0.014, 10.378, 17.484], [-0.014, 4.481, 17.45], [4.014, 10.378, 17.483], [4.014, 4.479, 17.453], [6.015, 12.033, 17.394], [6.014, 5.995, 18.014], [2.0, 12.018, 17.448], [2.001, 6.036, 17.909], [-0.006, 11.88, 19.677], [0.006, 5.869, 19.848], [4.006, 11.881, 19.676], [3.994, 5.869, 19.85], [6.015, 7.527, 20.126], [6.015, 1.502, 19.496], [2.0, 7.525, 20.097], [2.0, 1.514, 19.546], [4.01, 9.142, 19.93], [4.015, 3.132, 19.733], [-0.009, 9.142, 19.93], [-0.015, 3.133, 19.73]]}}], "notes_on_the_results": {"notes": ["the search could add or remove atoms at the chemical potentials given, as if from a reservoir, and the interface energy includes what that gained; had the two crystals been their only source, with pure elements left over or the alloy's proportions shifted, the same cells would give 0.72 J/m², or less if those elements reacted in turn", "along (001) this ordered alloy is a stack of pure planes, and the search tried only three of each face's four endings, so which parent compound's layer meets the contact, and a surplus of up to a plane, may come from that limit or from only a slight preference"]}, "run_times": ["structure search with the learned potential PET-MAD, 5 runs (116 to 170 atoms): 585 to 763 s each on 16 vCPUs (AMD EPYC, Intel Xeon).", "r²SCAN relaxation in our DFT code, 4 runs (116 to 170 atoms): 105 to 707 s each on 16 vCPUs (AMD EPYC, Intel Xeon).", "r²SCAN single point in our DFT code (116 atoms): 575 s on 16 vCPUs (AMD EPYC).", "r²SCAN single point in our DFT code, 3 runs (147 to 170 atoms): 176 to 211 s each on 60 vCPUs (AMD EPYC)."]}